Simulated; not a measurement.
{"fragment": "CO2", "formula": "CO2", "covered_by": "O*, 6 in the cell, or 5.9 a nm²", "face": "Ru(0001)", "about": "Part of a network of reactions for the thermal atomic layer deposition of Ru on itself. The slab was cut from the crystal at rev-vdW-DF2's lattice (a = 2.711, c = 4.276 Å), and is 6.4 Å thick, with its lowest 50% of atoms held. In rev-vdW-DF2's tests of this slab with Cl, CO and an adatom, a finer k-mesh than the energies' moved an energy of adsorption by up to 0.01 eV (0.5%), a wider cell (where the site was the same) by 0.01 eV (0.6%), and more held layers by 0.07 eV (3.3%), where the percentages are of those energies' mean size.", "method": "Plane-wave PAW DFT in our DFT code. rev-vdW-DF2 made the structures and vibrations, from starts that learned potentials proposed, and r²SCAN+rVV10, optB88-vdW and RPBE are single points on those structures. optB88-vdW is close kin to rev-vdW-DF2, so their agreement shows little. RPBE has no dispersion, so it binds large fragments too weakly, to the slab and to each other. A star marks what is adsorbed. Energies are electronic, with no zero-point energy unless they say so. PET-MAD ran with D3 dispersion. The slab is Ru64, with its lowest 32 atoms held, in a cell of 1.02 nm² by 22.5 Å, with a dipole correction. Its k-mesh is 2×2 shifted for structures and 3×3 shifted for energies, which are extrapolated from a Gaussian smearing of 0.2 eV. Each energy had a search for lower electronic states. rev-vdW-DF2's also tested for a magnet, and the other methods have spin only where it found one. In a bond or a structure the slab's atoms are marked (s) and the layer's (l), and z is from the slab's highest atom under the layer alone. Atoms count as bonded within 1.22 times the sum of their covalent radii plus 0.1 Å, and hollows of different stacking aren't told apart. Wavenumbers are with the slab held still, so by the reduced mass the stretch of a bond to one of its atoms is too low, by up to about half where that atom is much the lighter. The layer is held still too, so the stretch of a heavy atom's bond to one of its light atoms can be several times too low. The layer's copies are spectators, and whatever the equation names is added to them. Every structure has that same count, which stay whole on the slab but are arranged anew, and its energy is taken against the layer alone, as its own search arranged it, which needn't be the lowest way. What is added can squeeze the spectators into the rest of a small cell, which can cost more than on a wide face at this coverage. Only a metal atom that is added, bare or in a complex, may bond to spectators, and not if one of its ligands is their like. Any other bond to one counts as another species, and so as another step. Whether such a layer would form, or last at a process's temperature, isn't tested here.", "the_layer_alone_in_rev-vdW-DF2": {"copies_by_their_bonds": {"O to 3 Ru": 6}}, "known_errors": ["Against 9 binding energies of H, O and small molecules on Ru, Rh and Ir, derived from measurements, the mean absolute error was 0.33 eV (29% of the mean size) in rev-vdW-DF2, 0.49 (43%) in r²SCAN+rVV10, 0.33 (29%) in optB88-vdW and 0.29 (25%) in RPBE. In rev-vdW-DF2, all of them were too strong. RPBE's error is mostly that of NH₃ and two alkanes, which it binds too weakly or not at all. In rev-vdW-DF2, 7 differences between them of over 0.2 eV (0.61 on average) were 25% off, and 100% had the right sign. So rev-vdW-DF2 missed our pass mark (0.2 eV and 25%, with differences under 50% off and 85% right in sign). Trends between faces are barely tested. No measured case had a halogen, a precursor or a large ligand, or was on Mo or a compound.", "That check is of clean faces. Among spectators only two values were checked, water's binding among O on Ru and CO's barrier to burning among O on Rh (with 0.44 of a layer, against the measured 0.5), and the mean absolute error was 0.18 eV (20% of the mean size) in rev-vdW-DF2, 0.33 (37%) in r²SCAN+rVV10, 0.18 (21%) in optB88-vdW and 0.27 (30%) in RPBE. These are too few for a pass.", "A lower arrangement may exist. A fragment that is no step's reactant has seldom had such a start.", "Of 161 random states and tops on covered faces, a search twice as long from another seed found one lower by over 0.1 eV for 29 (18%), by 1.12 eV at most, and only a higher one for 25. It found one for 1 of the 2 that had none.", "In 14 random cases with no spin in the narrower cells, VASP's r²SCAN+rVV10 gave the saddles' heights over their two ends within 0.008 eV of this program's on average (1.0% of their mean size), and 0.04 eV at worst."], "search": "The learned potential PET-MAD relaxed 56 starts, and then 32 changes to the lowest. Another learned potential relaxed the lowest again. DFT relaxed 5 of the proposed structures.", "reaction": "CO2(g) → CO2*", "its_energy_eV": {"covered": {"rev-vdW-DF2": -0.33, "r²SCAN+rVV10": -0.49, "optB88-vdW": -0.39, "RPBE": 0.16, "range": "0.65 eV, 190% of their mean size (0.16 eV without RPBE)", "signs": "differ, but only by RPBE's"}, "clean": {"rev-vdW-DF2": -0.5, "r²SCAN+rVV10": -0.74, "optB88-vdW": -0.45, "RPBE": 0.37}}, "rise_from_the_clean_face_eV": {"rev-vdW-DF2": 0.18, "r²SCAN+rVV10": 0.25, "optB88-vdW": 0.06, "RPBE": -0.2, "range": "0.45 eV, 261% of their mean size (0.19 eV without RPBE)", "signs": "differ, but only by RPBE's"}, "in_rev-vdW-DF2": {"bonded": "no bond to the slab", "bonded_on_the_clean_face": "O to 1 Ru (×2); C to 3 Ru", "bonds_to_the_slab_Å": "none, and the nearest contact is 2.44 Å", "own_bonds_Å": {"O1–C2": 1.16, "C2–O3": 1.18}, "bader_charge_e": -0.0, "bader_charges_e": {"O1": -1.06, "C2": 2.18, "O3": -1.13}, "work_function_eV": {"the_layer_alone": 5.8, "with_it": 5.47}, "wavenumbers_cm-1": "22 43 82 98 129 590 602 1304 2325", "to_the_nearest_spectators_Å": ["C2–O(l) 3.24", "C2–O(l) 3.25", "O3–O(l) 3.33"], "structure_Å": "O1 0.00 0.00 3.65; C2 0.01 0.94 2.98; O3 0.02 1.92 2.31; O(l) -2.59 0.34 1.13; O(l) 2.62 0.36 1.12; O(l) 0.11 5.02 1.11"}, "notes": ["CO2* is bound differently on the clean face (O to 1 Ru (×2); C to 3 Ru), so the two faces' values are of unlike states."], "run_times": ["a search for a fragment's layers with the learned potential PET-MAD (82 atoms): 707 s on 16 vCPUs (AMD EPYC).", "anneals by molecular dynamics, and relaxations with a learned potential, and not DFT (70 atoms): 83 s on one shared H100.", "relaxations with a learned potential, and not DFT, 2 runs (70 to 73 atoms): 1 to 2 s each on one shared H100.", "rev-vdW-DF2 relaxation of a slab in our DFT code, 9 runs (70 to 73 atoms): 28 to 109 s each on 16 vCPUs (AMD EPYC).", "rev-vdW-DF2 single point on a slab in our DFT code, with a search for lower electronic states, 3 runs (70 to 73 atoms): 16 to 243 s each on 16 vCPUs (AMD EPYC).", "a search for a fragment's poses with the learned potential PET-MAD (67 atoms): 136 s on 16 vCPUs (AMD EPYC).", "a search for a fragment's poses among spectators with the learned potential PET-MAD (73 atoms): 160 s on 16 vCPUs (AMD EPYC).", "r²SCAN+rVV10 single point on a slab in our DFT code, with a search for lower electronic states, 2 runs (70 to 73 atoms): 106 to 157 s each on 16 vCPUs (AMD EPYC).", "optB88-vdW single point on a slab in our DFT code, with a search for lower electronic states, 2 runs (70 to 73 atoms): 38 to 46 s each on 16 vCPUs (AMD EPYC).", "RPBE single point on a slab in our DFT code, with a search for lower electronic states, 2 runs (70 to 73 atoms): 28 to 42 s each on 16 vCPUs (AMD EPYC).", "rev-vdW-DF2 force constants of an adsorbate by finite differences in our DFT code (73 atoms): 209 s on 16 vCPUs (AMD EPYC)."]}